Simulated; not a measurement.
{"formula": "La11Co4Ga9", "space_group": "Cmmm", "property": "orbital make-up of the electronic states", "method": {"name": "r²SCAN, with Löwdin's projections of the states", "program": "our DFT code", "known_error": "In our tests on 61 crystals, our DFT code and VASP agreed within 0.05 eV on a centre and 1 point on a share nine times in ten, but another choice of orbitals often changes a share by 10 to 60% of itself, and typically moves a centre by 0.1 eV, or by 0.3 for an early metal's d and 0.7 for a metal's p."}, "notes": ["Our DFT code projects the states on free atoms' orbitals, made orthogonal by Löwdin's method, and our own script averages over energy, so counts and shares are approximate.", "A shell's centre is the mean energy of the middle 80% of its filled states, over all its element's atoms, and its marks are the means around their 10% and 90% points. Its count includes its share of the bonds, so a formally empty shell has one too.", "Energies are from the Fermi level, and states are counted down to −12 eV, or −17 for La 5d, Ga 4s and Ga 4p. A shell may have gaps between its marks, so its centre is a mean and needn't be a level. Weight in a distant band can pull a mark far out, and the centre too.", "Densities of states are of both spins, and are converged to about 5%, except beside narrow peaks and in dips. Those at the Fermi level are averaged over about 0.1 eV, so beside a steep edge they take in its tail.", "The rest of the states lies in shells that aren't named, such as most elements' outer s, or in no orbital, as between the atoms. Most metals' empty p shells aren't projected on, so their neighbours' counts and shares take in part of that weight.", "The d shell of La is wide enough to take in part of the neighbours' states, so its weight in the filled states and at the Fermi level can be too high.", "The f shell of La is empty in the free atom, so its count is mixed in from other states, and its weight in the filled states and at the Fermi level depends much on the projection.", "The remaining notes are on the crystal's structure and ground state.", "r²SCAN puts the magnetic metals Cr, Fe and Co too low in energy beside many of their compounds, so one that has been made can seem unstable, most of all where that element is among its competing phases."], "structure": {"cell": {"a": 14.294, "b": 21.336, "c": 3.785}, "sites": [["La", "2a", 0, 0, 0], ["La", "4g", 0.3131, 0, 0], ["La", "4i", 0, 0.1678, 0], ["La", "4i", 0, 0.3773, 0], ["La", "8p", 0.2437, 0.1704, 0], ["Co", "8q", 0.1687, 0.3902, 0.5], ["Ga", "2c", 0.5, 0, 0.5], ["Ga", "8q", 0.0955, 0.2725, 0.5], ["Ga", "8q", 0.1563, 0.0658, 0.5]], "relaxed_in": "r²SCAN", "starting_structure": "a calculated one from the Alexandria database"}, "values": {"filled_shells": {"La 5d": {"electrons_per_atom": 2.3, "centre_eV": -1.95, "lower_mark_eV": -5.6, "upper_mark_eV": -0.4}, "La 4f": {"electrons_per_atom": 0.2, "centre_eV": -1.12, "lower_mark_eV": -3.0, "upper_mark_eV": -0.2}, "Co 3d": {"electrons_per_atom": 7.9, "centre_eV": -1.35, "lower_mark_eV": -2.1, "upper_mark_eV": -0.6}, "Ga 4s": {"electrons_per_atom": 1.2, "centre_eV": -5.98, "lower_mark_eV": -7.1, "upper_mark_eV": -3.8}, "Ga 4p": {"electrons_per_atom": 2.0, "centre_eV": -1.65, "lower_mark_eV": -4.5, "upper_mark_eV": -0.4}}, "states_at_the_fermi_level_per_eV_per_atom": 0.66, "mean_states_per_eV_per_atom_in_ranges_from_the_fermi_level": {"−1.5 to 0 eV": 1.16, "−0.3 to 0 eV": 0.79, "0 to 0.3 eV": 0.61, "0 to 1.5 eV": 0.73}, "shares_at_the_fermi_level_percent": {"La 5d": 41, "Ga 4p": 28, "Co 3d": 18, "La 4f": 6, "Ga 4s": 1, "the rest": 7}, "states_at_the_fermi_level_per_eV_per_atom_of_its_element": {"La 5d": 0.59, "La 4f": 0.092, "Co 3d": 0.71, "Ga 4s": 0.017, "Ga 4p": 0.49}}, "ground_state": {"method": "r²SCAN", "program": "our DFT code", "energy_above_hull_meV_per_atom": 92, "magnetic_order": "none"}, "notes_on_the_results": {"notes": ["Within 1.5 eV of the Fermi level the density of states, per eV and atom and averaged over about 0.1 eV, is highest (1.99) at the lower end of that range. Within 1.5 eV of the Fermi level it is lowest (0.56) at +0.40 eV."]}, "run_times": {"this_property": ["Our DFT code, r²SCAN single point with density of states (24 atoms, 81 k-points, 612-point k-mesh for the density of states): 77 s on 16 vCPUs (AMD EPYC)."]}}